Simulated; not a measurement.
{"formula": "Fe3Pd12Ga", "space_group": "P4/mmm", "property": "electric field gradients and quadrupole couplings", "method": {"name": "r²SCAN", "program": "our DFT code", "known_error": "In our tests on 74 crystals, none a known magnet or with a U, 83 quadrupole couplings lay typically 10% from the measured ones, but small ones can be far off, and in four salts with nearly degenerate d orbitals Fe's Mössbauer splittings were mostly 1.6 to 3 times too large."}, "notes": ["The gradients are for atoms at rest. Vzz is the tensor's principal value of largest size. A coupling is the size of eQVzz/h, for the isotope's tabulated quadrupole moment Q (Stone, IAEA, INDC(NDS)-0833, 2021). A site's number counts its element's sites in the structure's order.", "The gradients are those of the magnetic state, whose order, uneven filling of the orbitals or slight distortion can give a site a gradient or an asymmetry that the structure's symmetry forbids. Where it makes a site's atoms differ, the largest is given. An NQR line leaves out the hyperfine field of that order, which would split it.", "The remaining notes are on the crystal's structure and ground state.", "r²SCAN puts the magnetic metals Cr, Fe and Co too low in energy beside many of their compounds, so one that has been made can seem unstable, most of all where that element is among its competing phases.", "r²SCAN can give a metal moments that are too large, or that the real one lacks, and can choose the wrong order."], "caution": "Some of these results are doubtful; see the notes after them.", "structure": {"cell": {"a": 3.87, "c": 15.436}, "sites": [["Fe", "1a", 0, 0, 0], ["Fe", "2g", 0, 0, 0.2511], ["Pd", "1c", 0.5, 0.5, 0], ["Pd", "1d", 0.5, 0.5, 0.5], ["Pd", "2h", 0.5, 0.5, 0.2483], ["Pd", "4i", 0, 0.5, 0.1241], ["Pd", "4i", 0, 0.5, 0.3729], ["Ga", "1b", 0, 0, 0.5]], "relaxed_in": "r²SCAN", "starting_structure": "a calculated one from the Alexandria database"}, "values": {"sites": {"Fe1": {"Vzz_1e21_V_per_m2": -0.38, "asymmetry": 0.0}, "Fe2": {"Vzz_1e21_V_per_m2": 0.71, "asymmetry": 0.0}, "Pd1": {"Vzz_1e21_V_per_m2": -2.17, "asymmetry": 0.0, "isotope": "105Pd", "quadrupole_coupling_size_MHz": 34.7, "highest_NQR_line_MHz": 10.4}, "Pd2": {"Vzz_1e21_V_per_m2": -5.53, "asymmetry": 0.0, "isotope": "105Pd", "quadrupole_coupling_size_MHz": 88.2, "highest_NQR_line_MHz": 26.5}, "Pd3": {"Vzz_1e21_V_per_m2": -2.99, "asymmetry": 0.0, "isotope": "105Pd", "quadrupole_coupling_size_MHz": 47.7, "highest_NQR_line_MHz": 14.3}, "Pd4": {"Vzz_1e21_V_per_m2": -2.52, "asymmetry": 0.1, "isotope": "105Pd", "quadrupole_coupling_size_MHz": 40.2, "highest_NQR_line_MHz": 12.0}, "Pd5": {"Vzz_1e21_V_per_m2": -4.69, "asymmetry": 0.07, "isotope": "105Pd", "quadrupole_coupling_size_MHz": 74.9, "highest_NQR_line_MHz": 22.4}, "Ga": {"Vzz_1e21_V_per_m2": -0.13, "asymmetry": 0.0, "Vzz_axis": "along c", "isotope": "69Ga", "quadrupole_coupling_size_MHz": 0.552, "highest_NQR_line_MHz": 0.276}}}, "ground_state": {"method": "r²SCAN", "program": "our DFT code", "energy_above_hull_meV_per_atom": 18, "magnetic_order": "ferromagnetic", "kind_of_order_is_decided_in_this_method": false}, "notes_on_the_results": {"notes": ["At Ga, a coarser mesh of k-points changes the gradient by 24%.", "By Löwdin's projections, Ga's p orbital along the axis of Vzz holds 0.74 electrons, and the two across it 0.69 each on average. These counts move charge from anions to cations, so they compare only between sites with like neighbours, and to about 0.03 electron. In our tests an imbalance of under 0.2 electron followed the gradient poorly.", "The gradient at Pd1, Pd2, Pd3, Pd4 and Pd5 is what is left of large parts that cancel. In our repeats of gradients over 0.3 × 10²¹ V/m² that passed our other checks, our DFT code's and VASP's sizes differed by over a quarter at 3 of 36 sites of Pd and 12 of 55 of Pt.", "At Fe1, Fe2, Pd1, Pd2, Pd3, Pd4 and Pd5, a coarser mesh of k-points may change the gradient by up to a quarter, or by 0.04 × 10²¹ V/m² where it is small.", "The remaining notes are on the crystal's structure and ground state.", "The magnetic order is undecided, since the lowest states are too close to rank with confidence."]}, "run_times": {"this_property": ["Our DFT code, r²SCAN single point with electric field gradients, 2 runs (16 atoms, spin-polarised): 41 s (392 k-points) and 2.0 min (864 k-points) on 16 vCPUs.", "Our DFT code, r²SCAN single point (16 atoms, 1,152 k-points, spin-polarised): 3.5 min on 16 vCPUs (Intel Xeon).", "Together these used 99 vCPU-minutes."]}}